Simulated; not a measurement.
{"formula": "FePtPaO6", "space_group": "P-31c", "property": "electric field gradients and quadrupole couplings", "method": {"name": "r²SCAN+U (U = 2.5 eV on Fe)", "program": "dft", "known_error": "In our tests on 74 crystals, none a known magnet or with a U, 83 quadrupole couplings lay typically 10% from the measured ones, but small ones can be far off, and in four salts with nearly degenerate d orbitals Fe's Mössbauer splittings were mostly 1.6 to 3 times too large."}, "notes": ["The gradients are for atoms at rest. Vzz is the tensor's principal value of largest size. A coupling is the size of eQVzz/h, for the isotope's tabulated quadrupole moment Q (Stone, IAEA, INDC(NDS)-0833, 2021).", "Spin–orbit coupling is left out, which can move the gradients at and beside Pt and Pa. In our tests it moved some heavy elements' by next to nothing, and Bi's in Bi₂Se₃ by over half.", "The gradients are those of the magnetic state, whose order, uneven filling of the orbitals or slight distortion can give a site a gradient or an asymmetry that the structure's symmetry forbids. Where it makes a site's atoms differ, the largest is given. An NQR line leaves out the hyperfine field of that order, which would split it.", "The remaining notes are on the crystal's structure and ground state.", "Few compounds of Pa have been made, so a missing competing phase is likelier than usual.", "In our tests on oxides, the gap in r²SCAN with a U missed measured ones by 0.5 eV on average, and was about as often too wide as too narrow.", "r²SCAN+U can choose the wrong magnetic order, or give one to a crystal that really has none."], "values": {"sites": {"Fe": {"Vzz_1e21_V_per_m2": 0.57, "asymmetry": 0.0}, "Pt": {"Vzz_1e21_V_per_m2": null}, "Pa": {"Vzz_1e21_V_per_m2": null}, "O": {"Vzz_1e21_V_per_m2": 13.0, "asymmetry": 0.42, "Vzz_axis": "towards a neighbouring Pt", "isotope": "17O", "quadrupole_coupling_size_MHz": 8.05, "highest_NQR_line_MHz": 2.34}}}, "structure": {"cell": {"a": 5.271, "c": 8.957}, "sites": [["Fe", "2b", 0, 0, 0], ["Pt", "2c", "1/3", "2/3", 0.25], ["Pa", "2d", "2/3", "1/3", 0.25], ["O", "12i", 0.0227, 0.3382, 0.1238]], "relaxed_in": "r²SCAN+U (U = 2.5 eV on Fe)", "starting_structure": "a calculated one from the Alexandria database"}, "ground_state": {"method": "r²SCAN+U", "program": "dft", "energy_above_hull_meV_per_atom": 135, "magnetic_order": "antiferromagnetic"}, "notes_on_the_results": {"notes": ["In 10²¹ V/m², Vzz comes out as −6.86 (asymmetry 0.00) at Pt. That isn't given as a value, since it's what is left of large parts that cancel, on which our codes have disagreed.", "In 10²¹ V/m², Vzz comes out as +35.9 (asymmetry 0.00) at Pa. That isn't given as a value, since the f shell may be partly filled, and this calculation can't be relied on for which of its orbitals are filled.", "By Löwdin's projections, O's p orbital along the axis of Vzz holds 1.45 electrons, and the two across it 1.72 each on average. These counts move charge from anions to cations, so they compare only between sites with like neighbours, and to about 0.03 electron. In our tests such counts followed large changes of a gradient, but not always those of about 10%."]}, "run_times": {"this_property": ["r²SCAN+U single point with electric field gradients (18 atoms, 245 k-points, spin-polarised): 20 s on 16 vCPUs (Intel Xeon).", "r²SCAN+U single point (18 atoms, 245 k-points, spin-polarised): 18 s on 16 vCPUs (AMD EPYC).", "Together these used 10 vCPU-minutes."]}}